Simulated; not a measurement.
{"formula": "Cd2SbAt", "space_group": "I-42d", "property": "Mössbauer parameters", "of": {"nucleus": "121Sb"}, "method": {"name": "r²SCAN+rVV10", "program": "dft", "known_error": "In our tests its isomer shifts missed 16 measured ones by 0.5 mm/s on average, and its quadrupole couplings missed 83 measured ones of various elements, three of them Sb's, by 10% in the median."}, "notes": ["The parameters are for atoms at rest. Velocities are for the γ ray of 37.13 keV. The coupling is eQVzz, for the ground level's tabulated quadrupole moment Q of −543 mb (Stone, IAEA, INDC(NDS)-0833, 2021).", "The isomer shift is against InSb, from the density at the nucleus by a straight line that is fitted to the measured shifts of 16 sites. In our tests that line put InSb itself at +0.47 mm/s, and not at zero. How well it ranks similar crystals hasn't been tested.", "Spin–orbit coupling is left out, which can move the gradients at and beside Sb and At. In our tests it moved some heavy elements' by next to nothing, and Bi's in Bi₂Se₃ by over half.", "The remaining notes are on the crystal's structure and ground state.", "Nearly all the compounds of At from which the hull is built are copies of like elements' compounds, so a missing competing phase is likelier than usual.", "Spin–orbit coupling, left out unless a result names it, is strong in At. In our r²SCAN tests it raised four astatides' formation energies by 0.2 eV per At atom, lowered KAtF₄'s by as much, and narrowed the astatides' gaps by up to 0.9 eV.", "The ground state's two gaps alone don't show whether spin–orbit coupling has inverted the bands.", "Without spin–orbit coupling, a narrow gap in r²SCAN+rVV10 of a compound of Sb, Te, Hg or Tl can be too wide as well as too narrow.", "With spin–orbit coupling a gap in r²SCAN+rVV10 is usually too narrow, unless the bands are inverted, so it needn't be nearer the real one than the gap without."], "values": {"sites": {"Sb": {"isomer_shift_mm_per_s": 0.99, "quadrupole_coupling_mm_per_s": -0.22, "Vzz_1e21_V_per_m2": 0.51, "asymmetry": 0, "Vzz_axis": "along c"}}}, "structure": {"cell": {"a": 6.679, "c": 13.741}, "sites": [["Cd", "8d", 0.1956, 0.25, 0.125], ["Sb", "4a", 0, 0, 0], ["At", "4b", 0, 0, 0.5]], "relaxed_in": "r²SCAN+rVV10", "starting_structure": "a guess, made by putting other elements into another crystal's structure, with its cell estimated from like compounds, by learned potentials and a fit to DFT's volumes"}, "ground_state": {"method": "r²SCAN+rVV10", "program": "dft", "energy_above_hull_meV_per_atom": 40, "magnetic_order": "none"}, "notes_on_the_results": {"notes": ["By Löwdin's projections, Sb's valence shell holds 1.80 s and 4.50 p electrons, of which the p orbital along the axis of Vzz holds 1.50 electrons, and the two across it 1.50 each on average. These counts move charge from anions to cations, so they compare only between sites with like neighbours, and to about 0.03 electron. In our tests an imbalance of under 0.2 electron followed the gradient poorly. In a few test crystals an s electron was worth about −19 mm/s of shift, and a p electron +1."]}, "run_times": {"this_property": ["r²SCAN+rVV10 single point with electric field gradients (8 atoms, 147 k-points): 47 s on 4 vCPUs (Intel Xeon).", "r²SCAN+rVV10 single point (8 atoms, 147 k-points): 63 s on 4 vCPUs (Intel Xeon).", "Together these used 7.3 vCPU-minutes."]}}